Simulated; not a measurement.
{"formula": "Dy3Cu3Sb4", "space_group": "I-43d", "property": "band gap", "method": {"name": "HSE06, without phonons or spin–orbit coupling, but for the values that name the coupling", "program": "our DFT code", "known_error": "In our tests on 80 compounds of Cu or Ag, HSE06 missed the measured gap by 0.35 eV on average, and was usually too narrow."}, "notes": ["HSE06's band edges were sought on its k-mesh, at points where the ground state's bands lie at or near their edges, and where its own levels pointed to a narrower gap. So a place that symmetry doesn't fix is usually taken from those bands, and is only rough.", "Real 4f levels can lie within the gap, and absorb light below it.", "Coordinates of k are in the reciprocal axes of the conventional cell.", "The remaining notes are on the crystal's structure and ground state.", "Dy is calculated as trivalent, with its 4f electrons held in the core, so their moment and levels are left out. Its PAW file is pslibrary's, regenerated with an added f projector that was set by agreement with VASP.", "The ground state's values with spin–orbit coupling are our DFT code's without it, plus the changes that VASP finds in r²SCAN, since our DFT code can't add it with our PAW files that hold 4f electrons in the core."], "caution": "The crystal's structure or ground state is in some doubt; see the notes after the results.", "structure": {"cell": {"a": 9.536}, "sites": [["Dy", "12a", 0.375, 0, 0.25], ["Cu", "12b", 0.875, 0, 0.25], ["Sb", "16c", 0.0787, 0.0787, 0.0787]], "relaxed_in": "r²SCAN", "starting_structure": "a calculated one from the Materials Project"}, "values": {"band_gap_eV": 0.6, "gap_type": "indirect", "valence_top_at": "near k = (0.24, 0.05, 0)", "conduction_bottom_at": "Γ", "least_direct_gap_eV": 0.67, "least_direct_gap_at": "Γ", "band_gap_with_spin_orbit_eV": 0.5, "least_direct_gap_with_spin_orbit_eV": 0.59}, "ground_state": {"method": "r²SCAN", "program": "our DFT code", "energy_above_hull_meV_per_atom": 0, "band_gap_eV": 0.43, "band_gap_with_spin_orbit_eV": 0.33, "magnetic_order_without_4f_moments": "none"}, "notes_on_the_results": {"notes": ["At their nearest, the two edges' k-points lie 0.16 Å⁻¹ apart.", "The gap with spin–orbit coupling is HSE06's, less the 0.10 eV that the coupling takes from the gap in VASP's r²SCAN on this structure. That is only an estimate, and may be too wide, since VASP's band edges weren't searched for. The least direct gap with it is estimated in the same way. The coupling can't be added in our DFT code, since our PAW files with 4f electrons in the core are only scalar-relativistic.", "The remaining notes are on the crystal's structure and ground state.", "The ground state's band edges weren't searched for again with spin–orbit coupling, so its gap with that may be too wide."]}, "run_times": {"this_property": ["Our DFT code, HSE06 single point with band energies (20 atoms, 32 k-points, bands at 1 k-point): 2.7 min on 16 vCPUs (AMD EPYC)."]}}